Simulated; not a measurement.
{"material": "amorphous SiO₂/largely crystalline HfO₂ with an oxide layer of 50% Dy and 50% Gd, at 3.6×10¹⁴ cations/cm²", "family": "thinner and thicker dipole layers between amorphous silica and largely crystalline hafnia", "design": {"dopant": "Dy", "codopant": "Gd", "share": 50, "cations": 4}, "added_cations_1e14_per_cm2": {"Dy": 1.81, "Gd": 1.81}, "method": "Learned potentials made this structure. NEP89 quenched the two films, and PET-MAD relaxed them, and then, with every mass set to 25 u, melted the middle of the stack at 5000 K, held it at 3200 K for 4.5 ps, cooled it to 1400 K in 9 ps and then to 100 K, and relaxed it. r²SCAN in VASP at 420 eV (PAW, Γ point, dipole correction) then relaxed it for up to 12 steps, towards 0.12 eV/Å. Atoms tagged 0 stayed where the potentials put them, and those tagged 2 moved as one body. A threshold shift is the vacuum step of a blank, which is the same stack with a layer of HfO₂, less this stack's. The learned potential is poor for open 4f shells, so it melted Y in place of Dy, and only the DFT relaxation tells the two apart. There Dy is trivalent, with its 4f electrons held in the core, so their levels are left out of the gap. The learned potential is poor for open 4f shells, so it melted Y in place of Gd, and only the DFT relaxation tells the two apart. There Gd is trivalent, with its 4f electrons held in the core, so their levels are left out of the gap. Our DFT code has no PAW file of Eu, Gd or Yb with 4f in the core, so VASP calculated these cells. The undoped ones are our DFT code's. The blank's layer has as many cations as this one. What HSE06 adds to the blank is taken from a blank with eight. No cell was tested for whether bonds still join the silica to the hafnia.", "check_against_measurements": "At this dose the method failed its check. With La, Al and Y, mean shifts from the blank were 0.165 V off, where predicting no shift gives 0.166, though the three came out in the measured order. From the stack with no layer, which wasn't the check's zero, they were 0.05 V off. The measured values were interpolated or scaled from other doses, and the other elements and quantities are unchecked at this one. Measured with Dy alone, in other stacks: about −0.25 V from a 1 nm cap, of which an unknown share reached the interface (Van Elshocht et al., Journal of Vacuum Science and Technology B 27, 209, 2009). Measured with Gd alone, in other stacks: about −0.35 V from a cap of unknown dose, though +0.11 V without the gate's silicon overlayer (Caraveo-Frescas et al., Applied Physics Letters, 2012).", "limits": "There is no silicon channel, gate metal or fixed charge, and the layer was put at the interface by hand. The potentials have no explicit long-range electrostatics. PET-MAD's energies favour large dipoles more than r²SCAN's do, so it probably exaggerates differences between layers. The slab's free faces can set its gap. The melt's height is fixed by an assumed volume for each oxide, which the added thickness mostly repeats.", "note": "This is one small glass. Its step scatters from glass to glass by 0.6 to 1.2 V, depending on the layer, so only the mean of many is a prediction. A state's shares are of its weight inside VASP's PAW spheres, and another division would give other shares.", "caution": "Some of these results are doubtful; see the notes after them.", "zero_of_the_shifts": "The blank only adds HfO₂ to HfO₂, which should shift nothing, yet its vacuum step lies 0.21 ± 0.05 V from that of the stack with no layer, for an unknown cause. So the zero of these shifts is unsure by about that much, and those from the blank were mostly more negative than the measured ones.", "threshold_shift_of_all_cells_V": {"mean": -0.305, "standard_error": 0.072, "cells": 127, "mean_from_the_stack_with_no_layer": -0.09}, "r2SCAN": {"vacuum_step_hafnia_less_silica_eV": -1.175, "slab_gap_eV": 4.401, "highest_filled_state_shares": {"O": 0.91, "Si": 0.0, "Hf": 0.06, "Dy": 0.01, "Gd": 0.02}, "lowest_empty_state_shares": {"O": 0.14, "Si": 0.0, "Hf": 0.85, "Dy": 0.01, "Gd": 0.0}, "threshold_shift_V": -0.168, "largest_force_left_eV_per_angstrom": 0.115, "dopants": {"Dy": {"effective_coordination_number": 5.32, "oxygen_bond_angstrom": 2.233, "share_of_its_oxygens_on_Si": 0.27, "share_of_its_oxygens_on_Hf": 0.82}, "Gd": {"effective_coordination_number": 5.1, "oxygen_bond_angstrom": 2.262, "share_of_its_oxygens_on_Si": 0.42, "share_of_its_oxygens_on_Hf": 0.67}}, "Si_O_Si_bridges": 42, "oxygens_on_one_Si": 12, "O_O_bonds": 0}, "structure_from_the_learned_potentials": {"cell_angstrom": [10.5, 10.5, 28.0], "elements": "O O O O O Si Si O Si Si Si O Si Si O O O Si O Si Si O O Si Si Si O O O O O Si O O O O O O O O Si O O O Si O O O O O O O O Si O O O Si Si O Si Si Si O Si O Si O O O O O Hf O O O Hf O Hf O O O O O O O Hf O O O Hf Hf O O O O Hf O O O O O O Hf Hf O Hf O Hf O O Hf O O Hf Hf O O Hf O Hf O Hf O Hf O Hf O O Hf O Hf O O Hf O O O O O O O Hf Hf Dy Dy O O O Gd O Gd O O", "tags": "1010110000001111001011010011000100110011101000010101110010110100101101102112222212121122122122212121111111122221112221122112111222121212212112111111111111", "positions_angstrom": [[6.698, 5.597, 15.195], [6.463, 9.793, 5.296], [9.652, 3.85, 12.756], [7.145, 3.904, 5.677], [7.501, 5.028, 12.25], [9.708, 0.606, 9.175], [5.062, 9.721, 6.134], [4.737, 3.018, 6.22], [2.286, 0.317, 6.214], [1.471, 7.931, 7.483], [6.609, 5.971, 8.569], [3.157, 4.156, 7.95], [1.252, 6.306, 11.665], [6.615, 1.529, 15.049], [1.368, 8.037, 9.06], [1.942, 5.568, 10.339], [5.326, 6.929, 8.195], [5.747, 4.28, 6.412], [2.012, 5.783, 13.02], [3.699, 2.698, 7.41], [1.568, 9.036, 10.295], [5.462, 3.659, 10.786], [3.79, 0.089, 5.578], [6.06, 5.103, 11.397], [8.681, 3.822, 6.245], [6.807, 9.943, 8.564], [0.33, 10.142, 9.986], [3.118, 9.628, 10.42], [4.597, 8.189, 6.025], [6.177, 4.528, 7.963], [0.676, 4.201, 8.589], [4.404, 2.542, 10.202], [8.748, 3.639, 7.865], [8.982, 10.395, 5.357], [4.965, 5.887, 12.218], [6.66, 5.966, 10.144], [1.889, 9.407, 6.926], [8.011, 6.479, 7.849], [9.965, 2.094, 9.765], [8.084, 0.274, 9.324], [2.163, 4.309, 9.308], [4.516, 2.015, 8.629], [3.906, 5.963, 15.245], [9.978, 0.842, 7.573], [9.97, 1.032, 5.958], [5.452, 10.163, 7.673], [8.366, 7.775, 5.534], [2.863, 3.155, 10.272], [2.732, 6.909, 7.231], [1.642, 10.159, 16.387], [0.962, 0.732, 5.35], [5.013, 9.332, 12.358], [4.632, 1.163, 11.051], [4.666, 10.041, 10.876], [9.45, 2.54, 5.598], [2.49, 1.681, 7.087], [2.236, 8.405, 14.372], [7.912, 9.303, 5.875], [2.185, 8.696, 15.897], [5.927, 9.562, 9.935], [9.066, 6.73, 6.589], [9.059, 4.904, 11.716], [4.341, 6.862, 6.885], [4.889, 5.607, 5.98], [6.016, 9.51, 13.708], [9.337, 5.275, 5.907], [9.764, 3.558, 9.097], [1.515, 7.953, 11.546], [0.046, 7.358, 6.919], [10.119, 6.162, 11.725], [9.018, 4.448, 10.189], [7.828, 9.237, 7.509], [9.525, 9.403, 21.164], [6.304, 7.618, 16.774], [4.023, 0.626, 17.17], [0.138, 0.654, 20.884], [6.856, 7.653, 22.255], [5.705, 2.403, 22.694], [4.266, 2.402, 21.174], [2.897, 9.395, 22.636], [1.457, 9.366, 18.897], [0.453, 5.904, 22.7], [3.766, 3.933, 16.866], [5.706, 5.907, 22.694], [6.665, 2.257, 18.729], [9.101, 4.258, 17.01], [6.857, 4.154, 22.26], [2.896, 5.898, 22.648], [5.03, 9.216, 14.953], [0.138, 4.152, 20.887], [9.522, 2.404, 21.166], [2.572, 7.62, 18.638], [2.86, 0.652, 20.689], [5.385, 4.152, 20.878], [2.896, 2.394, 22.653], [6.33, 4.014, 17.113], [9.524, 5.904, 21.163], [1.589, 2.237, 18.361], [0.453, 2.401, 22.704], [9.502, 5.995, 15.096], [9.192, 2.448, 19.023], [3.97, 2.491, 19.059], [8.9, 7.635, 16.999], [5.128, 2.382, 17.3], [10.35, 5.945, 17.319], [9.09, 9.373, 19.119], [7.794, 7.13, 15.232], [5.387, 7.65, 20.869], [4.268, 5.9, 21.173], [2.863, 7.64, 20.688], [8.144, 2.407, 22.632], [7.629, 7.642, 18.63], [7.188, 8.38, 13.792], [3.924, 5.929, 18.694], [1.605, 7.649, 22.273], [1.603, 4.148, 22.28], [8.113, 4.153, 20.675], [1.158, 7.595, 16.758], [5.302, 5.674, 16.748], [8.113, 0.658, 20.675], [6.854, 0.654, 22.257], [9.195, 5.943, 19.002], [2.645, 0.509, 18.61], [8.144, 9.404, 22.625], [2.588, 4.196, 18.524], [1.294, 4.557, 16.889], [7.898, 0.67, 18.55], [2.86, 4.141, 20.696], [0.454, 9.401, 22.701], [4.27, 9.4, 21.166], [9.235, 0.632, 17.054], [1.605, 0.65, 22.275], [1.344, 5.992, 18.85], [0.141, 7.654, 20.879], [7.756, 4.105, 18.579], [5.705, 9.403, 22.687], [8.145, 5.907, 22.627], [4.049, 9.311, 19.035], [8.115, 7.651, 20.672], [6.654, 9.474, 18.516], [6.658, 5.902, 18.65], [5.383, 0.654, 20.872], [9.113, 4.002, 14.627], [5.207, 9.468, 17.048], [10.336, 9.352, 17.395], [2.352, 4.453, 14.966], [7.932, 2.453, 14.997], [5.236, 2.334, 15.208], [6.564, 0.679, 16.539], [10.414, 2.442, 17.063], [6.656, 0.489, 13.794], [3.802, 7.229, 13.452], [3.493, 8.257, 16.836], [0.352, 3.201, 15.012]]}, "structure_after_r2SCAN": {"cell_angstrom": [10.5, 10.5, 28.0], "elements": "O O O O O Si Si O Si Si Si O Si Si O O O Si O Si Si O O Si Si Si O O O O O Si O O O O O O O O Si O O O Si O O O O O O O O Si O O O Si Si O Si Si Si O Si O Si O O O O O Hf O O O Hf O Hf O O O O O O O Hf O O O Hf Hf O O O O Hf O O O O O O Hf Hf O Hf O Hf O O Hf O O Hf Hf O O Hf O Hf O Hf O Hf O Hf O O Hf O Hf O O Hf O O O O O O O Hf Hf Dy Dy O O O Gd O Gd O O", "tags": "1010110000001111001011010011000100110011101000010101110010110100101101102112222212121122122122212121111111122221112221122112111222121212212112111111111111", "positions_angstrom": [[6.178, 5.755, 15.044], [6.463, 9.793, 5.296], [9.651, 3.98, 12.627], [7.145, 3.904, 5.677], [7.45, 5.071, 12.262], [9.678, 0.641, 9.173], [5.062, 9.721, 6.134], [4.737, 3.018, 6.22], [2.286, 0.317, 6.214], [1.471, 7.931, 7.483], [6.609, 5.971, 8.569], [3.157, 4.156, 7.95], [1.159, 6.379, 11.552], [6.219, 1.686, 14.904], [1.308, 8.06, 9.048], [1.911, 5.622, 10.276], [5.326, 6.929, 8.195], [5.747, 4.28, 6.412], [1.821, 5.821, 12.931], [3.699, 2.698, 7.41], [1.536, 9.097, 10.242], [5.431, 3.706, 10.786], [3.79, 0.089, 5.578], [5.984, 5.168, 11.404], [8.681, 3.822, 6.245], [6.807, 9.943, 8.564], [0.287, 10.176, 9.981], [3.066, 9.713, 10.261], [4.597, 8.189, 6.025], [6.177, 4.528, 7.963], [0.676, 4.201, 8.589], [4.391, 2.578, 10.197], [8.748, 3.639, 7.865], [8.982, 10.395, 5.357], [4.877, 5.97, 12.19], [6.645, 5.989, 10.148], [1.889, 9.407, 6.926], [8.011, 6.479, 7.849], [9.929, 2.127, 9.77], [8.059, 0.302, 9.307], [2.158, 4.333, 9.293], [4.516, 2.015, 8.629], [3.451, 6.101, 15.199], [9.978, 0.842, 7.573], [9.97, 1.032, 5.958], [5.452, 10.163, 7.673], [8.366, 7.775, 5.534], [2.852, 3.196, 10.274], [2.732, 6.909, 7.231], [1.172, 10.287, 16.248], [0.962, 0.732, 5.35], [4.814, 9.35, 12.253], [4.594, 1.193, 11.026], [4.595, 10.082, 10.785], [9.45, 2.54, 5.598], [2.49, 1.681, 7.087], [1.902, 8.578, 14.204], [7.912, 9.303, 5.875], [1.734, 8.826, 15.73], [5.907, 9.59, 9.926], [9.066, 6.73, 6.589], [9.001, 5.028, 11.625], [4.341, 6.862, 6.885], [4.889, 5.607, 5.98], [5.756, 9.61, 13.603], [9.337, 5.275, 5.907], [9.75, 3.588, 9.098], [1.542, 8.006, 11.488], [0.046, 7.358, 6.919], [10.022, 6.318, 11.558], [8.953, 4.515, 10.121], [7.828, 9.237, 7.509], [8.97, 9.508, 20.969], [5.858, 7.722, 16.662], [3.586, 0.73, 17.016], [-0.417, 0.759, 20.689], [6.302, 7.758, 22.06], [5.15, 2.508, 22.499], [3.711, 2.506, 20.98], [2.342, 9.5, 22.442], [0.954, 9.456, 18.711], [-0.102, 6.009, 22.505], [3.333, 4.025, 16.714], [5.151, 6.012, 22.499], [6.175, 2.354, 18.568], [8.671, 4.375, 16.824], [6.302, 4.259, 22.065], [2.341, 6.003, 22.453], [4.728, 9.287, 14.812], [-0.416, 4.257, 20.692], [8.968, 2.509, 20.972], [2.082, 7.724, 18.455], [2.305, 0.757, 20.494], [4.831, 4.256, 20.683], [2.342, 2.499, 22.458], [5.891, 4.105, 16.944], [8.969, 6.009, 20.968], [1.13, 2.33, 18.202], [-0.101, 2.506, 22.509], [9.062, 6.076, 14.898], [8.681, 2.545, 18.84], [3.491, 2.617, 18.878], [8.457, 7.69, 16.84], [4.673, 2.489, 17.144], [9.909, 6.031, 17.164], [8.582, 9.46, 18.929], [7.378, 7.194, 15.103], [4.832, 7.755, 20.674], [3.713, 6.005, 20.979], [2.308, 7.744, 20.493], [7.589, 2.512, 22.437], [7.145, 7.737, 18.448], [6.961, 8.527, 13.703], [3.419, 6.033, 18.548], [1.05, 7.754, 22.078], [1.049, 4.254, 22.085], [7.558, 4.258, 20.48], [0.708, 7.704, 16.549], [4.871, 5.776, 16.638], [7.558, 0.763, 20.48], [6.299, 0.759, 22.062], [8.694, 6.032, 18.822], [2.155, 0.584, 18.412], [7.59, 9.509, 22.43], [2.123, 4.288, 18.349], [0.884, 4.688, 16.723], [7.395, 0.768, 18.376], [2.306, 4.246, 20.501], [-0.1, 9.506, 22.506], [3.715, 9.505, 20.971], [8.728, 0.694, 16.88], [1.051, 0.754, 22.08], [0.838, 6.122, 18.677], [-0.414, 7.759, 20.684], [7.302, 4.2, 18.39], [5.151, 9.508, 22.492], [7.59, 6.012, 22.432], [3.534, 9.424, 18.87], [7.56, 7.756, 20.477], [6.164, 9.585, 18.352], [6.178, 5.99, 18.473], [4.829, 0.758, 20.678], [8.789, 4.104, 14.401], [4.759, 9.579, 16.883], [9.842, 9.433, 17.211], [2.017, 4.485, 14.84], [7.534, 2.62, 14.816], [4.818, 2.465, 15.036], [6.126, 0.823, 16.386], [9.952, 2.492, 16.87], [6.314, 0.615, 13.676], [3.546, 7.333, 13.384], [3.035, 8.422, 16.684], [-0.022, 3.291, 14.881]]}, "notes_on_the_results": {"known_limit": "Where our DFT code holds a lanthanide's 4f shell in the core, it uses pslibrary's PAW files with an added f projector. That projector was set by agreement with VASP, so a repeat in VASP isn't wholly independent. "}, "run_times": ["melt and quench of 2 cells with the learned potential PET-MAD, 64 runs (154 atoms): 1,922 to 4,210 s each on 4 vCPUs (AMD EPYC, Intel Xeon).", "r²SCAN relaxation in VASP, 128 runs (154 atoms): 624 to 10,352 s each on 16 vCPUs (AMD EPYC, Intel Xeon).", "HSE06 single point in VASP, 4 runs (154 atoms): 999 to 1,909 s each on 16 vCPUs (AMD EPYC, Intel Xeon)."]}